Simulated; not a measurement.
{"material": "amorphous Si₃₈H₂₉C₂₁N₁₂ at 2.510 g/cm³", "nominal_atomic_percent": {"C": 21.0, "H": 29.0, "N": 12.0, "Si": 38.0}, "how_its_cells_were_made": "Learned potentials (NEPs) cooled 6 melts of about 125 atoms (starting temperature 3600 to 4000 K) at 8.2 to 35 K/ps, at the stated density. Of several coolings of each, the amorphous one of lowest energy was annealed by the learned potential PET-MAD. The amorphous ones were 6 from the NEP fitted to PBEsol. VASP, in r²SCAN+rVV10 without spin, then relaxed each glass's atoms at 0 K. Springs hindered gas molecules from forming while it was hot. The density is an input. So fast a quench leaves far more dangling bonds than a real film has, and the composition may really crystallise or unmix.", "cell": "Number 2 of 6. One cell's values scatter about the glass's.", "atoms_in_the_cell": {"C": 26, "H": 37, "N": 15, "Si": 48}, "structure": {"method": "A learned potential's quench, last relaxed in r²SCAN+rVV10 by our DFT code.", "cubic_cell_side_angstrom": 10.807, "positions_angstrom": {"C": [[1.81, 10.68, 4.4], [9.79, 2.77, 9.81], [2.25, 5.52, 4.97], [7.31, 6.44, 10.25], [4.48, 7.07, 6.28], [6.43, 9.39, 9.95], [2.2, 6.91, 7.89], [6.01, 1.22, 6.43], [4.54, 7.5, 0.51], [6.21, 7.11, 4.34], [0.74, 9.51, 7.46], [10.46, 10.63, 9.88], [8.94, 8.59, 0.87], [4.87, 9.79, 4.67], [7.94, 0.51, 8.31], [9.92, 5.38, 0.82], [1.84, 1.7, 8.63], [4.16, 4.85, 10.17], [2.07, 6.13, 1.56], [0.47, 7.6, 10.22], [4.49, 1.76, 3.51], [4.4, 5.11, 2.63], [5.32, 4.34, 5.35], [8.91, 8.32, 8.54], [6.31, 9.44, 2.24], [3.59, 9.86, 7.17]], "H": [[10.59, 6.22, 3.58], [10.22, 3.47, 7.18], [0.21, 0.11, 10.78], [10.45, 4.41, 4.85], [7.85, 3.49, 0.8], [6.13, 3.97, 7.77], [2.42, 8.78, 0.74], [3.81, 7.89, 10.56], [5.45, 0.64, 0.44], [6.86, 3.94, 9.54], [1.45, 1.43, 1.82], [10.38, 1.11, 7.42], [7.28, 9.38, 6.18], [10.29, 1.36, 4.99], [1.42, 2.59, 0.25], [8.52, 5.91, 4.8], [3.76, 9.98, 1.66], [9.01, 9.15, 6.09], [6.49, 2.68, 8.8], [7.83, 1.67, 2.9], [3.36, 10.39, 8.09], [7.09, 4.67, 3.24], [5.39, 7.13, 8.85], [4.32, 2.22, 8.16], [8.62, 2.25, 6.13], [10.32, 9.76, 5.03], [6.22, 4.6, 0.97], [2.66, 3.31, 2.05], [2.27, 0.48, 0.32], [5.67, 2.64, 10.5], [7.89, 4.03, 5.87], [1.16, 3.46, 6.29], [2.47, 9.18, 9.49], [7.99, 3.61, 7.99], [6.9, 0.6, 4.01], [7.49, 6.76, 2.08], [8.35, 10.79, 5.53]], "N": [[6.58, 9.07, 6.88], [1.44, 2.65, 3.91], [10.5, 7.15, 6.06], [0.72, 8.51, 2.52], [8.18, 0.58, 0.57], [1.23, 4.65, 9.5], [1.99, 8.27, 5.27], [7.25, 6.22, 7.17], [8.89, 8.21, 3.68], [3.23, 4.34, 7.44], [3.34, 2.08, 5.85], [9.95, 2.52, 1.86], [9.58, 5.52, 8.72], [3.5, 7.92, 3.21], [9.87, 10.73, 2.8]], "Si": [[4.56, 8.05, 4.65], [5.14, 0.01, 9.91], [6.15, 4.94, 10.34], [6.3, 7.31, 6.26], [7.9, 1.02, 6.48], [9.86, 9.04, 2.46], [4.28, 3.0, 10.8], [3.82, 5.26, 6.05], [5.85, 5.29, 3.8], [10.0, 8.55, 7.0], [8.92, 1.18, 2.06], [3.04, 2.6, 7.44], [3.83, 5.82, 0.92], [0.88, 2.94, 9.73], [6.74, 4.59, 6.6], [1.44, 6.85, 6.09], [0.61, 5.02, 1.99], [9.39, 3.84, 8.34], [10.76, 0.16, 4.3], [6.2, 1.34, 8.33], [7.5, 9.52, 8.43], [3.82, 8.01, 7.76], [3.04, 1.12, 10.03], [2.06, 9.76, 6.13], [4.98, 2.41, 5.29], [1.97, 8.92, 3.7], [7.23, 8.11, 3.24], [4.15, 3.21, 2.29], [9.01, 0.98, 9.84], [9.32, 3.59, 0.65], [7.42, 9.79, 0.71], [2.7, 1.52, 4.32], [1.4, 7.77, 1.05], [1.08, 4.02, 4.9], [0.51, 0.35, 8.29], [8.51, 6.7, 0.85], [10.77, 5.8, 9.97], [9.63, 6.85, 4.56], [2.73, 5.27, 8.8], [4.55, 8.73, 1.86], [5.93, 7.64, 10.13], [5.64, 0.06, 3.48], [2.89, 6.07, 3.24], [1.47, 8.31, 8.81], [9.89, 8.82, 10.09], [0.86, 2.74, 2.24], [8.23, 6.58, 8.6], [5.15, 10.33, 6.3]]}}, "density": {"method": "It's an input.", "g_per_cm3": 2.51}, "pressure": {"method": "The static pressure at that density, in r²SCAN+rVV10 by our DFT code.", "known_error": "It was within 1.5 GPa of VASP's in 19 films. It depends on the quench, and isn't a prediction of a deposited film's stress.", "gpa": 0.4}, "thermal_conductivity": {"method": "Calculated by the harmonic theory of Allen and Feldman, in r²SCAN+rVV10 without spin, by our plane-wave PAW DFT code. That relaxed the cell's atoms again at its volume, to 0.003 eV/Å, and found its force constants by perturbation theory, at 500 eV and the k-point (¼, ¼, ¼). They were interpolated to 4×4×4 wavevectors, with the long-ranged forces of the Born charges. A mode's diffusivity sums its couplings to the others by the heat flux, and we gave that sum's delta function a Gaussian's standard deviation of 1.7 meV, which is four spacings of the lower half of the modes. The modes have Bose–Einstein statistics, and the structure is frozen at every temperature. Anharmonicity, the long free paths of sound waves, any electrons' heat and a film's interfaces are left out.", "known_error": "It failed its check, and can read far too low. For 17 films of silicon nitride, silicon and carbon at room temperature, it gave a median 0.7 of the measured value, and 0.4 to 1.0 for eight in ten. It told them apart no better than one constant does. Hydrogenated silicon came out at a third of the measured value, and a bulk diamond-like carbon at under a tenth. Three carbon films read 0.8 to 1.5 at room temperature, and 0.4 to 0.9 at 100 K.", "cautions": ["Some of these results are doubtful; see the notes after them."], "at_300_k_w_per_m_k": 1.05, "along_x_y_and_z_at_300_k_w_per_m_k": [1.05, 1.08, 1.02], "by_temperature_w_per_m_k": {"100 K": 0.43, "150 K": 0.66, "200 K": 0.83, "250 K": 0.956, "300 K": 1.05, "400 K": 1.18, "500 K": 1.25, "600 K": 1.3}, "notes_on_the_results": {"cautions": ["In this cell, halving or doubling the Gaussian changes the value at 100 K by 17%."]}}, "dielectric_response": {"method": "Perturbation theory in r²SCAN+rVV10 by our DFT code, on a shifted 2×2×2 mesh, with the ions' part from the harmonic modes at Γ. One soft mode can dominate that part in a cell.", "known_error": "These weren't checked against measurements, and defect levels in a quenched cell's gap can inflate them. In 16 cells the electronic constant was a median 7% above that of a method in VASP, and the static one 11%.", "electronic_dielectric_constant": 7.55, "static_dielectric_constant": 12.3, "mean_born_charges_e": {"C": -2.46, "H": -0.45, "N": -2.74, "Si": 2.54}}, "run_times": ["r²SCAN+rVV10 relaxation, perturbation theory with a field and Allen–Feldman sums in our DFT code (126 atoms): 788 s on 16 vCPUs (AMD EPYC)."]}